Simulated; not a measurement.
{"formula": "AsPSe3", "space_group": "Ima2", "property": "orbital make-up of the electronic states", "method": {"name": "r²SCAN+rVV10, with Löwdin's projections of the states", "program": "our DFT code", "known_error": "In our tests on 61 crystals, our DFT code and VASP agreed within 0.05 eV on a centre and 1 point on a share nine times in ten, but another choice of orbitals often changes a share by 10 to 60% of itself, and typically moves a centre by 0.1 eV, or by 0.3 for an early metal's d and 0.7 for a metal's p."}, "notes": ["Our DFT code projects the states on free atoms' orbitals, made orthogonal by Löwdin's method, and our own script averages over energy, so counts and shares are approximate.", "A shell's centre is the mean energy of the middle 80% of its filled states, over all its element's atoms, and its marks are the means around their 10% and 90% points. Its count includes its share of the bonds, so a formally empty shell has one too.", "Energies are from the valence-band top, and states are counted down to −17 eV. A shell may have gaps between its marks, so its centre is a mean and needn't be a level. Weight in a distant band can pull a mark far out, and the centre too.", "The shares of the highest filled and the lowest empty state are means over any states that are degenerate with them. Those within 0.3 eV can differ, since a flatter band nearby can outweigh that state.", "The rest of the states lies in shells that aren't named, such as most elements' outer s, or in no orbital, as between the atoms.", "These states are calculated without spin–orbit coupling, which would split Se 4p.", "The remaining notes are on the crystal's structure and ground state.", "The gap in r²SCAN+rVV10 is typically 20 to 30% too narrow, by our tests."], "values": {"filled_shells": {"As 4s": {"electrons_per_atom": 1.8, "centre_eV": -10.3, "lower_mark_eV": -15.1, "upper_mark_eV": -2.7}, "As 4p": {"electrons_per_atom": 2.8, "centre_eV": null, "lower_mark_eV": null, "upper_mark_eV": -1.5}, "P 3p": {"electrons_per_atom": 3.0, "centre_eV": null, "lower_mark_eV": null, "upper_mark_eV": -1.1}, "Se 4p": {"electrons_per_atom": 4.3, "centre_eV": -2.52, "lower_mark_eV": -6.5, "upper_mark_eV": -0.5}}, "shares_within_0.3_eV_of_the_valence_band_top_percent": {"Se 4p": 73, "P 3p": 12, "As 4s": 3, "As 4p": 3, "the rest": 9}, "shares_within_0.3_eV_of_the_conduction_band_bottom_percent": {"Se 4p": 52, "As 4p": 18, "P 3p": 10, "As 4s": 4, "the rest": 15}, "shares_of_the_highest_filled_state_percent": {"Se 4p": 73, "P 3p": 13, "As 4p": 2, "As 4s": 1, "the rest": 11}, "shares_of_the_lowest_empty_state_percent": {"Se 4p": 53, "As 4p": 17, "P 3p": 10, "As 4s": 4, "the rest": 16}}, "structure": {"cell": {"a": 14.064, "b": 8.856, "c": 6.199}, "sites": [["As", "4b", 0.25, 0.0866, 0], ["P", "4b", 0.25, 0.067, 0.484], ["Se", "4b", 0.25, 0.6306, 0.7531], ["Se", "8c", 0.1307, 0.0323, 0.7299]], "relaxed_in": "r²SCAN+rVV10", "starting_structure": "a calculated one from the Alexandria database"}, "ground_state": {"method": "r²SCAN+rVV10", "program": "our DFT code", "energy_above_hull_meV_per_atom": 177, "magnetic_order": "none"}, "notes_on_the_results": {"notes": ["Part of As 4p lies far down, among the s bands, which pull its lower mark down to −10.7 eV, and can pull its centre too, which comes out at −4.03 eV, so neither is given as a value.", "Part of P 3p lies far down, among the s bands, which pull its lower mark down to −12.4 eV, and can pull its centre too, which comes out at −4.58 eV, so neither is given as a value."]}, "run_times": {"this_property": ["Our DFT code, r²SCAN+rVV10 single point with density of states (10 atoms, 5×5×5 k-mesh, 10×10×10 k-mesh for the density of states): 59 s on 16 vCPUs (AMD EPYC)."]}}